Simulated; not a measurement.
{"formula": "Ti12Zn3Sn", "space_group": "Pmmm", "property": "Bader charges", "method": {"name": "r²SCAN, with Bader's analysis of the density", "program": "our DFT code", "known_error": "In our tests on over 100 crystals, our DFT code's and VASP's mean charges of an element differed by 0.01 e in the median, and by about 0.3 e at most, in perchlorates, where our DFT code's match a calculation with all the electrons."}, "notes": ["A Bader charge is not an oxidation state: in a salt it's usually smaller, and in an alloy it also counts how the atoms share the space.", "Our own script averages the atoms' charges, and gives any maximum of the density on a bond between two like atoms of a non-metal or metalloid to those atoms.", "Electrons between the atoms, as in an electride, count as an atom's unless the density has a maximum there.", "The values leave out spin–orbit coupling."], "caution": "The crystal's structure or ground state is in some doubt; see the notes after the results.", "values": {"mean_charges_e": {"Ti": 0.57, "Zn": -1.68, "Sn": -1.82}, "mean_basin_volumes_Å3": {"Ti": 14.2, "Zn": 22.1, "Sn": 27.4}}, "structure": {"cell": {"a": 5.091, "b": 5.098, "c": 10.199}, "sites": [["Ti", "2i", 0.2503, 0, 0], ["Ti", "2j", 0.2426, 0, 0.5], ["Ti", "2r", 0, 0.5, 0.1225], ["Ti", "2r", 0, 0.5, 0.3686], ["Ti", "4v", 0.5, 0.2484, 0.2436], ["Zn", "1f", 0.5, 0.5, 0], ["Zn", "2q", 0, 0, 0.2497], ["Sn", "1h", 0.5, 0.5, 0.5]], "relaxed_in": "r²SCAN", "starting_structure": "a calculated one from the Alexandria database"}, "ground_state": {"method": "r²SCAN", "program": "our DFT code", "energy_above_hull_meV_per_atom": 21, "magnetic_order": "antiferromagnetic"}, "notes_on_the_results": {"notes": ["The remaining notes are on the crystal's structure and ground state.", "DFT often gives a metal weak moments that the real one lacks, so this one's may not be real."]}, "run_times": {"this_property": ["Our DFT code, r²SCAN single point with Bader charges (32 atoms, 160 k-points, spin-polarised): 6.0 min on 16 vCPUs (Intel Xeon)."]}}